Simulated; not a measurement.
{"what": "The passage of one H₂O molecule from the gas through monolayer h-BN with a 13-atom hole (the three rings about one B) whose 9 rim atoms each carry one H.", "series": ["Gases through monolayer h-BN with a 13-atom hole (the three rings about one B) whose 9 rim atoms each carry one H (the gas changes)", "H₂O through openings in monolayer h-BN (the opening changes)"], "method": "Plane-wave PAW DFT in VASP 6.6.1, with Gaussian smearing of 0.01 eV, and a correction of the energy for the cell's dipole. Structures, and every value that names no other method, are from r²SCAN+rVV10 on Γ alone, at its own lattice constant. Structures, paths and vibrations are on quicker settings (450 eV, coarser grids and softer datasets), and the values under energies are single points at 500 eV. At each minimum and top the next lower total moment was tried too. So was the next higher, if the free guest and the empty sheet have that much, if moments were opposed, or if the gap for turning a spin was under 1.2 eV. Where a low-lying state had two or more unpaired electrons on separate atoms, one start with those opposed was tried as well. The values of HSE06+D3(BJ), rev-vdW-DF2, RPBE+D3(0) are single points at those structures, from r²SCAN+rVV10's lowest spin state and any of another total within 0.4 eV, and not their own minima or saddles. D3 is added by the library dftd3, with no three-body term. The periodic cell is neutral, with one guest, and the sheet free-standing, with no substrate or field. Spin is collinear, with no spin–orbit coupling. Energies are static, with no zero-point or thermal terms, except where they say so.", "search": "The learned potential PET-MAD-S 1.6 proposed the structures. It relaxed the gas from 36 random places and turns within the sheet, each at a fixed height and within 4.0 Å of the defect's middle, and from ten above it. From 3 of the lowest of those in which the gas and the sheet stayed whole, it pulled the gas out to both sides, which gave 3 whole ways through. r²SCAN+rVV10 followed the lowest 2 unlike ones from end to end, by our own optimiser: each image was relaxed across the path, with a spring to its proposed place, and the saddles of any highest humps were then converged with no spring. A saddle's order was tested only in the gas's own vibrations. Minima were relaxed in r²SCAN+rVV10 with every atom free and the cell fixed. No way was tried on which the gas comes out in pieces or changes atoms with the sheet, and reactions weren't searched for, so a lower route or minimum may exist.", "lab_check": "This kind missed four of its five marks against measurements, in r²SCAN+rVV10, one of them only for want of two rates. The barriers out of bilayer silica's cage for Ar, Kr and Xe are 1% under, 11% over and 22% over those that we infer from release temperatures on Ru (Zhong et al., Adv. Funct. Mater. 29, 1806583), so their rise from Ar to Xe is 57% too steep. Ten wells on graphene are 19% deeper in all than values scaled from graphite's, and neon's twice as deep. Three wells' heights are within 4%. Of twelve measured limits on rates through perfect sheets, ten are met, and for two we have no rate. We found no measured barrier for a known vacancy, boundary or hole, so those are unchecked.", "known_errors": "The search can miss a lower path or minimum. Eight random cases were searched again, harder and from another seed: seven gave the same within 2 meV, and one a top 16% higher. In cells 1.8 times as large, three cases on graphene and h-BN had tops and wells within 7%. The other functionals are at the main one's lattice constant, so part of their spread is strain. In graphene and h-BN, RPBE gains about 0.8 eV for each Å by which the sheet's bonds lengthen in all, which can be most of a low barrier, and rev-vdW-DF2 a third of that. On the chalcogenides that turns the relaxations' noise into up to 0.01 eV, or all of helium's well. ", "definitions": "Energies count from the free, relaxed gas and the empty sheet, unless they say otherwise. The path runs from above the sheet to below it. A height is that of the gas's centre of mass over the sheet's middle plane, as that lies about the opening. A well is a minimum in which the gas is whole, and none of its atoms lies within 1.2 times their covalent radii's sum of one of the sheet's. A minimum that fails that test counts as bonded, but for a noble gas's. The energy that is simply called the well's is that of the lowest before the path's first hump, or where the faces are alike, of any deeper one after its last, whose mirror image would come first. One within the opening is any between the first and last humps, and can lie outside the sheet. The contacts are the shortest, and the tightest for the atoms' covalent radii, and needn't be whole shells. An element's widening is the mean move, away from the gas and within the sheet's plane, of its atom that is nearest to the gas and any up to 0.3 Å further. A tilt is the angle of the line from its O to the mean of its H from the upward normal.", "empty_sheet": {"cell": "B41N42H9", "lattice_constant_A": 2.498, "faces_are_alike": true, "widest_straight_channel_radius_to_the_nuclei_A": 2.93, "buckling_A": 0.76, "cell_moment_muB": 0, "gap_between_the_cells_levels_at_Γ_eV": {"r²SCAN+rVV10": 5.05, "HSE06+D3(BJ)": 5.57}, "about": "This is the lowest form that was found from starts near the plain cut. One whose atoms have hopped to other sites could be lower.", "largest_move_as_the_opening_relaxed_A": 0.74}, "free_gas": {"bonds_A": ["O–H 0.964", "O–H 0.964"], "moment_muB": 0}, "outcome": "In r²SCAN+rVV10 the top lies under the free gas, so it's a barrier only to a molecule that has settled in a well.", "energies": {"top_over_the_free_gas_eV": {"r²SCAN+rVV10": -0.285, "HSE06+D3(BJ)": -0.247, "rev-vdW-DF2": -0.265, "RPBE+D3(0)": -0.3}, "well_over_the_free_gas_eV": {"r²SCAN+rVV10": -0.32, "HSE06+D3(BJ)": -0.29, "rev-vdW-DF2": -0.28, "RPBE+D3(0)": -0.3}, "top_over_the_well_eV": {"r²SCAN+rVV10": 0.031, "HSE06+D3(BJ)": 0.039, "rev-vdW-DF2": 0.013, "RPBE+D3(0)": -0.001}}, "agreement": {"top_over_the_free_gas": "The 4 functionals span 0.053 eV (19% of r²SCAN+rVV10's value), and agree on the sign.", "well_over_the_free_gas": "The 4 functionals span 0.040 eV (12% of r²SCAN+rVV10's value), and agree on the sign.", "note": "At the top the sheet's bonds are 0.08 Å longer in all than when it is empty. By a fit across our cases, that alone lowers RPBE+D3(0)'s value by about 0.1 eV, as the sheet isn't at its own lattice constant, so the spread here isn't that of the fully relaxed methods."}, "the_gas's_vibrations_per_cm": {"about": "Harmonic, with the sheet held still, and negative where imaginary. Those under about 100 are within the noise.", "free": [1612, 3812, 3924], "at_the_top": [-34, 47, 91, 185, 259, 1606, 3790, 3896], "along_the_path": -127}, "what_zero_point_energy_would_add_to_the_top_eV": 0.036, "well_before_the_top": {"height_A": 1.01, "from_the_axis_A": 0.65, "tilt_degrees": 15, "own_bonds_A": ["O–H 0.967", "O–H 0.966"], "closest_contacts_A": ["O to H 2.49", "H to H 2.35", "O to H 2.71", "H to H 2.39", "O to H 2.77", "O to H 2.79"], "bader_charge_e": 0.0, "largest_move_of_a_sheet_atom_A": 0.18, "cell_moment_muB": 0, "gap_between_the_cells_levels_at_Γ_eV": {"r²SCAN+rVV10": 4.8, "HSE06+D3(BJ)": 5.29}}, "top_of_the_path": {"height_A": 0.62, "from_the_axis_A": 0.46, "tilt_degrees": 64, "own_bonds_A": ["O–H 0.966", "O–H 0.966"], "closest_contacts_A": ["O to H 2.50", "O to H 2.55", "O to H 2.67"], "bader_charge_e": 0.01, "widening_A": {"H": 0.0}, "largest_move_of_a_sheet_atom_A": 0.26, "cell_moment_muB": 0, "gap_between_the_cells_levels_at_Γ_eV": {"r²SCAN+rVV10": 4.58, "HSE06+D3(BJ)": 5.11}, "energy_of_deforming_the_sheet_alone_eV": 0.02}, "path": {"about": "In r²SCAN+rVV10 on the quicker settings, with the smearing's entropy. Here energies count from the first image, in which the gas is already near the sheet, at about -0.07 eV from the free gas. The images include the saddles that were climbed. The others are only roughly relaxed, on springs, and can lie a few per cent over those. Of two humps that mirror each other only one was climbed.", "images_height_A": [3.99, 3.61, 3.22, 2.83, 2.46, 2.14, 1.84, 1.53, 1.31, 1.03, 0.78, 0.62, 0.36, 0.05, -0.26, -0.54, -0.78, -0.96, -1.12, -1.45, -1.75, -2.08, -2.45, -2.82, -3.21, -3.59, -3.98], "images_eV": [0.0, -0.03, -0.09, -0.14, -0.17, -0.2, -0.22, -0.23, -0.24, -0.24, -0.23, -0.22, -0.22, -0.23, -0.23, -0.21, -0.22, -0.23, -0.24, -0.23, -0.21, -0.19, -0.16, -0.12, -0.07, -0.02, 0.01], "images_tilt_degrees": [32, 32, 30, 29, 33, 30, 26, 24, 24, 25, 40, 64, 83, 87, 92, 106, 128, 142, 154, 151, 154, 154, 148, 149, 149, 150, 148], "saddles": [{"height_A": 0.62, "eV": -0.22}], "other_paths_tops_eV": [-0.21]}, "structures": {"about": "Cartesian positions in Å, from r²SCAN+rVV10, of the guest and then of 30 of the sheet's atoms about its way.", "cell": [[14.99, 8.654, 0.0], [-14.99, 8.654, 0.0], [0.0, 0.0, 14.0]], "empty": ["B 3.76 -2.17 0.02", "N 3.79 -0.75 -0.03", "B 5.00 0.00 -0.08", "B -3.77 2.18 -0.01", "B -2.50 4.33 -0.18", "N -1.25 3.66 -0.31", "B 0.00 4.35 -0.30", "N 1.25 3.67 -0.37", "B 3.78 2.18 -0.23", "N 5.00 1.45 -0.14", "B 2.50 4.34 -0.27", "B -2.51 -4.33 0.29", "N -1.25 -5.06 0.25", "B 0.00 -4.37 0.26", "N 1.24 -5.05 0.17", "B 2.50 -4.33 0.11", "N 2.54 -2.91 0.09", "B -3.77 -2.17 0.31", "N -2.55 -2.91 0.39", "B -5.00 0.00 0.18", "N -3.80 -0.75 0.32", "H -1.68 -2.41 0.45", "H -2.93 -0.25 0.37", "H -2.74 1.58 -0.01", "H -1.25 2.66 -0.36", "H 1.25 2.66 -0.43", "H 2.75 1.58 -0.31", "H 2.92 -0.24 -0.04", "H 1.67 -2.40 0.10", "H 0.00 -3.17 0.36"], "well_before_the_top": ["O 0.34 -0.56 0.93", "H 0.52 -1.23 1.60", "H 0.41 0.28 1.41", "B 3.76 -2.17 -0.03", "N 3.78 -0.75 -0.07", "B 4.99 0.00 -0.08", "B -3.77 2.18 0.00", "B -2.50 4.33 -0.18", "N -1.25 3.66 -0.33", "B 0.00 4.35 -0.31", "N 1.25 3.67 -0.37", "B 3.78 2.18 -0.19", "N 5.00 1.45 -0.11", "B 2.50 4.33 -0.25", "B -2.50 -4.33 0.24", "N -1.24 -5.06 0.21", "B 0.00 -4.37 0.21", "N 1.24 -5.06 0.11", "B 2.50 -4.33 0.05", "N 2.54 -2.91 -0.02", "B -3.76 -2.17 0.27", "N -2.54 -2.91 0.32", "B -4.99 0.00 0.17", "N -3.79 -0.75 0.28", "H -1.68 -2.39 0.34", "H -2.91 -0.25 0.31", "H -2.73 1.58 0.00", "H -1.25 2.66 -0.40", "H 1.25 2.66 -0.47", "H 2.74 1.58 -0.25", "H 2.90 -0.26 -0.09", "H 1.68 -2.39 -0.08", "H 0.01 -3.17 0.30"], "top_of_the_path": ["O 0.04 -0.52 0.58", "H 0.09 -0.31 1.52", "H -0.18 0.32 0.15", "B 3.76 -2.17 0.15", "N 3.78 -0.75 0.11", "B 4.99 0.00 0.02", "B -3.77 2.18 -0.13", "B -2.50 4.34 -0.31", "N -1.25 3.68 -0.50", "B 0.00 4.36 -0.44", "N 1.25 3.68 -0.51", "B 3.78 2.18 -0.20", "N 4.99 1.45 -0.07", "B 2.50 4.34 -0.33", "B -2.50 -4.33 0.29", "N -1.25 -5.06 0.29", "B 0.00 -4.37 0.36", "N 1.25 -5.06 0.26", "B 2.50 -4.33 0.22", "N 2.54 -2.91 0.23", "B -3.76 -2.18 0.26", "N -2.54 -2.91 0.34", "B -4.99 0.00 0.11", "N -3.79 -0.75 0.24", "H -1.67 -2.40 0.38", "H -2.91 -0.26 0.27", "H -2.73 1.58 -0.17", "H -1.27 2.68 -0.62", "H 1.27 2.68 -0.62", "H 2.74 1.58 -0.27", "H 2.90 -0.26 0.11", "H 1.67 -2.39 0.25", "H 0.00 -3.19 0.50"]}, "run_times": ["r²SCAN+rVV10 relaxations of the perfect sheet's unit in VASP, at eight lattice constants (2 atoms): 412 s on 8 vCPUs (AMD EPYC).", "starting structures, relaxed by the learned potential PET-MAD-S 1.6, 2 runs (92 atoms): 110 to 411 s each on 4 vCPUs (AMD EPYC).", "r²SCAN+rVV10 relaxation in VASP, with any trials of other spin states, 8 runs (92 to 95 atoms): 1,003 to 10,265 s each on 16 vCPUs (AMD EPYC, Intel Xeon).", "r²SCAN+rVV10 relaxation in VASP, with any trials of other spin states (3 atoms): 185 s on 8 vCPUs (AMD EPYC).", "a search for resting places and paths, by the learned potential PET-MAD-S 1.6 (95 atoms): 1,110 s on 8 vCPUs (Intel Xeon).", "r²SCAN+rVV10 relaxation of one image across its path, in VASP, 96 runs (95 atoms): 258 to 1,446 s each on 16 vCPUs (AMD EPYC, Intel Xeon).", "r²SCAN+rVV10 search for a saddle in VASP, which didn't settle, 3 runs (95 atoms): 2,252 to 14,608 s each on 16 vCPUs (AMD EPYC, Intel Xeon).", "r²SCAN+rVV10 search for a saddle in VASP, with the guest's vibrations and any trials of other spin states there, 3 runs (95 atoms): 2,890 to 6,936 s each on 16 vCPUs (AMD EPYC).", "single points in VASP, with any trials of other spin states, by r²SCAN+rVV10, rev-vdW-DF2, RPBE+D3(0), 3 runs (92 to 95 atoms): 775 to 1,185 s each on 16 vCPUs (AMD EPYC, Intel Xeon).", "single points in VASP, with any trials of other spin states, by r²SCAN+rVV10, HSE06+D3(BJ), 3 runs (92 to 95 atoms): 409 to 539 s each on 32 vCPUs (AMD EPYC).", "single points in VASP, with any trials of other spin states, by r²SCAN+rVV10 (92 atoms): 662 s on 16 vCPUs (Intel Xeon).", "the guest's vibrations by finite differences, in r²SCAN+rVV10, in VASP (3 atoms): 719 s on 8 vCPUs (AMD EPYC).", "single points in VASP, with any trials of other spin states, by r²SCAN+rVV10, rev-vdW-DF2, RPBE+D3(0) (3 atoms): 324 s on 8 vCPUs (Intel Xeon).", "single points in VASP, with any trials of other spin states, by r²SCAN+rVV10, HSE06+D3(BJ) (3 atoms): 214 s on 8 vCPUs (Intel Xeon).", "single points in VASP, with any trials of other spin states, by r²SCAN+rVV10 (3 atoms): 125 s on 8 vCPUs (AMD EPYC)."]}